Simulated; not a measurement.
{"formula": "LaYMgZn", "space_group": "P4mm", "property": "relaxed structure and formation energy", "method": {"name": "r²SCAN", "program": "dft", "known_error": "On alloys and other crystals with few anions or none in our tests, it missed measured formation enthalpies by 0.05 eV per atom and volumes by 1.5% on average. Its competing phases and elements may have used any of our builds. Put on one zero, their energies agreed within 0.13 meV per atom in nine of ten, but about one magnetic run in fifty ended in another state."}, "notes": ["A learned potential took the relaxation's first steps, and DFT finished it. No distortion of lower symmetry was looked for, except any that an order of spins or orbitals brings, so the crystal may be unstable against one.", "The hull is built from a list of measured and predicted phases of these elements, in the same method. Most of those were relaxed by a learned potential and then loosely by DFT, which in a few left the potential's cell as it was.", "In our tests the cohesive energies of 22 transition metals missed by 0.4 eV per atom on average, and a compound carries its elements' errors in proportion.", "The states at the Fermi level are averaged over about 0.1 eV.", "Our list of phases has no other structure of this formula, so none was compared."], "caution": "Some of these results are doubtful; see the notes after them.", "values": {"formation_energy_eV_per_atom": -0.231, "energy_above_hull_meV_per_atom": 24, "cohesive_energy_eV_per_atom": 3.04, "band_gap_eV": 0.0, "states_at_fermi_level_per_eV_per_atom": 0.93, "unenhanced_sommerfeld_coefficient_mJ_per_K2_per_mol_of_atoms": 2.2, "density_g_per_cm3": 4.88, "volume_Å3_per_atom": 27.0, "magnetic_order": "ferromagnetic", "kind_of_order_is_decided_in_this_method": true, "net_moment_μB_per_formula_unit": 0.27, "dimensions_of_bonding": 3, "is_polar": true, "nearest_neighbours_Å": {"Y–Zn": 3.03, "La–Zn": 3.28, "Y–Mg": 3.32}, "neighbours": {"La": "4 Zn at 3.28 Å, 4 Mg at 3.51 Å, 1 Y at 3.55 Å and 4 La at 3.68 Å", "Y": "4 Zn at 3.03 Å, 4 Mg at 3.32 Å, 1 La at 3.55 Å and 4 Y at 3.68 Å", "Mg": "4 Y at 3.32 Å, 4 La at 3.51 Å, 1 Zn at 3.62 Å and 4 Mg at 3.68 Å", "Zn": "4 Y at 3.03 Å and 4 La at 3.28 Å"}, "shortest_distances_of_other_pairs_Å": {"Zn–Zn": 3.68}, "lowest_mixture_of_other_formulas": [{"formula": "LaMg", "space_group": "Pm-3m", "share_of_atoms": 0.5, "formation_energy_eV_per_atom": -0.125, "structure_is_from": "the Materials Project"}, {"formula": "YZn", "space_group": "Pm-3m", "share_of_atoms": 0.5, "formation_energy_eV_per_atom": -0.385, "structure_is_from": "the Materials Project"}], "energy_above_that_mixture_meV_per_atom": 24}, "structure": {"cell": {"a": 3.683, "c": 7.965}, "sites": [["La", "1a", 0, 0, 0], ["Y", "1a", 0, 0, 0.4452], ["Mg", "1b", 0.5, 0.5, 0.7045], ["Zn", "1b", 0.5, 0.5, 0.2497]], "relaxed_in": "r²SCAN", "before_relaxation": {"source": "a calculated one from the Alexandria database", "space_group": "P4mm", "cell": {"a": 3.686, "c": 7.94}, "sites": [["La", "1a", 0, 0, 0], ["Y", "1a", 0, 0, 0.4511], ["Mg", "1b", 0.5, 0.5, 0.7091], ["Zn", "1b", 0.5, 0.5, 0.2513]]}}, "notes_on_the_results": {"notes": ["The formation energy is relative to double hcp La, hcp Y (ferromagnetic in r²SCAN, unlike the real metal; the moments lower that metal by about 40 meV per Y atom), hcp Mg and hcp Zn.", "DFT often gives a metal weak moments that the real one lacks, so this one's may not be real."]}, "run_times": {"relaxation_and_ground_state": ["The learned potential PET-MAD, first guess at the structure, which DFT may not use (4 atoms): 9 s on 4 vCPUs (AMD EPYC).", "r²SCAN single point, 9 runs: from 6 s (4 atoms, 294 k-points, light settings) to 29 s (8 atoms, 196 k-points, spin-polarised, light settings) on 4 vCPUs (AMD EPYC), summing to 2.2 min.", "r²SCAN relaxation (4 atoms, 384 k-points, spin-polarised, 6 steps): 45 s on 4 vCPUs (AMD EPYC).", "r²SCAN relaxation, 2 runs (4 atoms, 1,960 k-points, 5 steps): 15 s and 45 s (spin-polarised) on 16 vCPUs (AMD EPYC).", "r²SCAN single point with band energies (4 atoms, 1,960 k-points, bands at 205 k-points, spin-polarised): 25 s on 16 vCPUs (AMD EPYC).", "Together these used 35 vCPU-minutes."]}}